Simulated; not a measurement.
{"material": "amorphous As₃₀Se₅₉Te₁₁", "family": "selector and phase-change alloys", "design": {"base": "Se", "second": "Te", "second_percent": 11, "third": "As", "third_percent": 30, "fourth": null, "fourth_percent": 0}, "nominal_atomic_percent": {"As": 30.0, "Se": 59.0, "Te": 11.0}, "method": "One cell of this glass, which learned potentials quenched from the melt and DFT then relaxed. One cell's values scatter about the glass's. The melts were cooled under a load, which was chosen to bring six trial glasses near their measured densities. So fast a quench leaves more disorder than a real glass has, and the composition may really crystallise or unmix. VASP then calculated the cells in r²SCAN+rVV10 at one k-point, without spin. A cell counts as relaxed if no force is over 0.15 eV/Å. A learned potential proposes how the ions follow a strain or a field, and directions in which it slides are pinned. That can leave one cell's modulus a fifth too high. The moduli are Voigt's averages, an upper bound. Neighbours are counted within 0.4 Å of the sum of their covalent radii but not across four-membered rings, and their means are over the atoms. The mean bond length averages each kind of bond's median. The formation energy is from the elements' crystals and molecules, whose runs had their own cutoff and k-meshes, with no correction. The electrons' responses are plain r²SCAN's. The spectrum is of independent electrons on a finer mesh, with the empty bands raised by HSE06's shift. Tauc's line is fitted where α is 100,000 to 400,000 per cm. The index is at 1550 nm, from that spectrum alone. The index leaves out the defects' absorption, below the Tauc gap or under 0.25 eV in r²SCAN. A nearly gapless cell's index can be a fifth from the others'.", "check_against_measurements": {"summary": "Against measurements on chalcogenide films and glasses, this method's mean error, and its root-mean-square error in a change, were: density 3% low and 4% (32 cases, and 1 with no value); Young's modulus 14% low and 20% (32 cases); index 7% high and 11% (18 cases); dielectric constant κ 4% high and 24% (8 cases, and 2 with no value); Tauc gap 22% low and 29% (27 cases). Over amorphous materials of all sorts, they were 1% high and 2% for 50 bond lengths, and 1% high and 13% for 53 coordination numbers. Between like materials the Tauc gap did no better than predicting no change. There were too few cases to judge dielectric constant κ. No formation energy or thermal conductivity was compared.", "properties": {"density": {"bar": "met", "least_change_taken_as_resolved": "10%"}, "Young's modulus": {"bar": "missed, with an error in a change of 20%, against a bar of 13% and 44% for predicting no change", "least_change_taken_as_resolved": "22%"}, "refractive index": {"bar": "missed, with an error in a change of 11%, against a bar of 3.5% and 22% for predicting no change", "least_change_taken_as_resolved": "13%"}, "mean bond length": {"bar": "missed, with an error in a change of 2.7% among films, against a bar of 2% and 22% for predicting no change", "least_change_taken_as_resolved": "4%"}, "mean coordination number": {"bar": "missed, with an error in a change of 13% (15% among films), against a bar of 10% and 69% for predicting no change", "least_change_taken_as_resolved": "17%"}}, "failed": {"Tauc gap, between like materials": "an error in a change of 29%, against a bar of 9% and 24% for predicting no change"}}, "atoms_in_the_cell": {"As": 30, "Se": 59, "Te": 11}, "density_g_per_cm3": 4.628, "youngs_modulus_gpa": 14.729, "mean_coordination": 2.36, "mean_bond_length_angstrom": 2.471, "formation_energy_ev_per_atom": 0.008, "refractive_index": 3.135, "tauc_gap_ev": 1.259, "bulk_modulus_gpa": 14.741, "shear_modulus_gpa": 5.523, "hse06_gap_between_levels_at_gamma_ev": 0.284, "failures": ["It gave no response to a field. Its gap in r²SCAN is under 0.25 eV, which is too narrow for a finite field."], "structure_from_the_learned_potential": {"cubic_cell_side_angstrom": 14.331, "positions_angstrom": {"As": [[8.147, 1.737, 3.621], [2.436, 14.215, 9.744], [5.48, 0.726, 11.764], [10.607, 11.204, 0.48], [2.578, 6.47, 6.15], [5.501, 7.09, 9.416], [1.149, 8.308, 12.18], [5.99, 12.196, 5.648], [10.838, 0.137, 2.323], [6.921, 4.91, 2.591], [4.456, 9.361, 5.022], [2.679, 10.503, 10.127], [8.716, 5.377, 9.015], [5.702, 11.615, 13.327], [0.125, 1.882, 6.365], [4.757, 1.257, 4.585], [3.57, 4.394, 3.468], [2.409, 2.824, 11.94], [2.759, 3.408, 7.923], [7.71, 8.551, 3.385], [10.877, 10.473, 5.77], [5.821, 10.841, 2.317], [6.626, 7.8, 12.489], [8.854, 9.348, 10.034], [12.483, 13.623, 12.27], [0.201, 7.208, 5.725], [13.915, 5.254, 13.206], [8.698, 12.792, 7.557], [0.596, 1.717, 0.904], [12.203, 4.522, 7.818]], "Se": [[2.1, 5.115, 1.466], [13.854, 5.828, 10.866], [6.096, 7.569, 4.903], [10.53, 8.134, 6.137], [1.13, 12.226, 9.344], [7.771, 1.884, 9.258], [8.677, 0.783, 1.456], [4.04, 1.874, 13.383], [6.875, 3.931, 8.406], [2.401, 10.375, 12.538], [5.377, 3.274, 5.499], [9.849, 7.539, 3.974], [4.141, 11.8, 0.852], [3.113, 0.689, 6.429], [2.874, 12.438, 3.606], [9.959, 4.884, 6.991], [6.717, 13.803, 13.401], [6.799, 14.178, 6.8], [11.196, 11.077, 8.047], [8.827, 11.476, 11.207], [10.758, 12.034, 2.724], [13.219, 10.73, 5.024], [7.662, 7.001, 1.539], [1.085, 8.712, 9.816], [13.271, 14.171, 6.966], [0.453, 9.57, 6.35], [13.064, 3.096, 12.55], [7.739, 10.777, 6.581], [3.095, 7.98, 3.429], [1.019, 0.777, 11.551], [9.049, 8.165, 12.124], [9.254, 2.24, 12.889], [2.586, 5.726, 8.439], [12.638, 2.235, 0.356], [1.649, 4.363, 4.917], [12.786, 6.004, 2.059], [7.471, 7.15, 7.968], [9.565, 2.644, 10.544], [6.366, 5.735, 11.273], [11.152, 13.508, 10.213], [6.665, 3.871, 0.433], [8.866, 4.281, 13.918], [5.756, 9.162, 10.708], [10.57, 13.379, 13.766], [12.598, 3.404, 5.748], [0.543, 2.704, 8.589], [10.111, 0.723, 4.587], [7.515, 12.697, 9.682], [3.645, 8.872, 7.174], [11.204, 8.997, 9.389], [3.523, 2.135, 2.672], [8.983, 4.004, 3.428], [13.368, 6.683, 7.767], [3.908, 2.879, 10.048], [4.194, 13.15, 10.972], [12.842, 11.295, 11.831], [6.865, 12.694, 3.443], [7.374, 10.618, 0.462], [2.896, 6.564, 12.122]], "Te": [[14.166, 0.71, 3.206], [11.699, 6.372, 13.999], [1.099, 13.682, 14.049], [0.543, 12.426, 2.396], [13.081, 8.415, 2.79], [1.337, 9.149, 1.934], [2.27, 12.621, 6.075], [11.658, 1.038, 8.594], [3.685, 6.675, 0.186], [11.319, 6.401, 10.946], [13.084, 10.363, 14.185]]}}, "structure_relaxed_by_dft": {"cubic_cell_side_angstrom": 14.393, "positions_angstrom": {"As": [[8.262, 1.734, 3.651], [2.444, 0.04, 9.802], [5.494, 0.744, 11.771], [10.745, 11.247, 0.5], [2.655, 6.538, 6.363], [5.596, 7.047, 9.331], [1.119, 8.497, 12.169], [5.993, 12.07, 5.782], [10.852, 0.134, 2.168], [7.002, 4.89, 2.364], [4.487, 9.316, 4.974], [2.625, 10.62, 9.987], [8.825, 5.361, 8.988], [5.686, 11.639, 13.355], [0.19, 1.943, 6.357], [4.62, 0.863, 4.843], [3.86, 4.101, 3.977], [2.484, 2.91, 12.067], [2.65, 3.524, 8.053], [7.702, 8.567, 3.378], [10.908, 10.458, 5.773], [5.796, 10.876, 2.298], [6.431, 7.789, 12.572], [8.84, 9.287, 10.228], [12.42, 13.882, 12.337], [0.254, 7.229, 5.776], [14.019, 5.486, 13.295], [8.89, 12.681, 7.555], [0.563, 1.908, 0.977], [12.286, 4.539, 7.81]], "Se": [[2.839, 4.466, 0.801], [13.762, 6.065, 10.955], [6.129, 7.54, 4.909], [10.582, 8.085, 6.048], [1.159, 12.435, 9.231], [7.682, 1.878, 9.164], [8.589, 0.636, 1.5], [4.113, 1.861, 13.461], [6.88, 4.035, 8.468], [2.392, 10.594, 12.391], [5.315, 3.002, 5.655], [9.82, 7.518, 3.905], [4.112, 11.831, 0.796], [2.978, 0.57, 6.687], [2.928, 12.662, 3.687], [10.021, 4.859, 6.952], [6.725, 13.829, 13.358], [6.734, 14.071, 6.847], [10.986, 11.024, 8.071], [8.955, 11.492, 11.266], [10.895, 12.121, 2.729], [13.266, 10.764, 5.154], [7.669, 7.063, 1.488], [0.928, 8.881, 9.802], [13.316, 14.292, 6.883], [0.496, 9.608, 6.425], [12.981, 3.38, 12.701], [7.795, 10.706, 6.668], [3.121, 7.928, 3.401], [1.015, 0.868, 11.709], [8.891, 8.19, 12.415], [9.228, 2.017, 12.809], [2.418, 5.829, 8.644], [12.662, 2.39, 0.404], [1.73, 4.34, 5.114], [13.077, 6.04, 2.211], [7.644, 7.211, 8.003], [9.538, 2.44, 10.479], [6.338, 5.754, 11.268], [11.441, 13.452, 10.132], [6.832, 4.196, 0.01], [9.085, 4.17, 13.714], [5.723, 9.113, 10.697], [10.466, 13.386, 13.789], [12.741, 3.484, 5.739], [0.463, 2.715, 8.656], [10.355, 0.894, 4.474], [7.702, 12.711, 9.684], [3.758, 8.848, 7.183], [11.205, 8.731, 9.815], [3.514, 1.949, 2.946], [9.076, 3.992, 3.122], [13.378, 6.755, 7.743], [3.878, 2.85, 10.096], [4.198, 13.254, 10.926], [13.068, 11.63, 11.927], [6.812, 12.657, 3.533], [7.386, 10.761, 0.467], [2.866, 6.766, 12.011]], "Te": [[14.098, 0.867, 3.258], [11.929, 6.708, 14.292], [1.069, 13.936, 14.199], [0.568, 12.706, 2.556], [13.293, 8.452, 2.978], [1.399, 9.29, 2.068], [2.202, 12.554, 6.179], [11.573, 0.962, 8.442], [3.44, 6.737, 0.101], [11.159, 6.555, 11.33], [13.285, 10.668, 14.27]]}}, "run_times": ["melt and quench on a learned NEP in LAMMPS, and an anneal on PET-MAD-S 1.6, 6 runs (100 atoms): 790 to 822 s each on 4 vCPUs (Intel Xeon).", "r²SCAN+rVV10 relaxation in VASP, 6 runs (100 atoms): 757 to 1,726 s each on 16 vCPUs (AMD EPYC, Intel Xeon).", "r²SCAN response to a field in VASP, 3 runs (100 atoms): 2,290 to 3,808 s each on 16 vCPUs (AMD EPYC).", "r²SCAN+rVV10 force constants in VASP, 3 runs (100 atoms): 477 to 735 s each on 16 vCPUs (AMD EPYC, Intel Xeon).", "r²SCAN+rVV10 elastic constants in VASP, 6 runs (100 atoms): 897 to 1,566 s each on 16 vCPUs (AMD EPYC).", "HSE06 levels in VASP, 4 runs (100 atoms): 182 to 307 s each on 16 vCPUs (AMD EPYC, Intel Xeon).", "r²SCAN optical spectrum in VASP, 4 runs (100 atoms): 450 to 782 s each on 16 vCPUs (AMD EPYC, Intel Xeon).", "r²SCAN response to a field in VASP, with no result: 142 s on 16 vCPUs (AMD EPYC)."]}